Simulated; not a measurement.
{"formula": "Na2Ga2GeO6", "space_group": "C2/m", "property": "point defect", "of": {"defect": "Si on Ga's site"}, "method": {"name": "HSE06 supercell at one k-point, with the atoms held where r²SCAN left them after a search in PBEsol, and corrected for its size", "program": "VASP 6.6.1, with our DFT code for the band gap and the permittivities, and pydefect 0.10.1 for the correction"}, "notes": ["Charges from +1 to −1 were calculated, in a supercell of 88 atoms whose images lie 10.1 Å apart. There, at one mean-value k-point, away from Γ, VASP relaxed eleven defect structures with PBEsol, and then, with r²SCAN, the best at each charge that the defect held. A relaxation stops, often at its first step in the second functional, once it is predicted to gain under 4 meV more in the first or 8 meV in the second, and that gain is counted. One that runs out of steps may have up to 50 meV left. The size correction (after Kumagai and Oba) uses a static permittivity of 5.2 to 11.1 by axis.", "Only the nearest neighbours are listed, so longer bonds may be left out.", "The remaining notes are on the crystal's structure and ground state.", "The gap in r²SCAN is typically 20 to 30% too narrow, by our tests."], "caution": "Some of these results are doubtful; see the notes after them.", "structure": {"cell": {"a": 5.074, "b": 8.725, "c": 5.719, "beta": 107.57}, "sites": [["Na", "4g", 0, 0.1696, 0], ["Ga", "4h", 0, 0.3344, 0.5], ["Ge", "2c", 0, 0, 0.5], ["O", "4i", 0.254, 0, 0.3145], ["O", "8j", 0.222, 0.1626, 0.6887]], "relaxed_in": "r²SCAN", "starting_structure": "a calculated one from the Alexandria database"}, "values": {"host_band_gap_eV": 5.15, "stable_charges": [1, 0], "further_charges_may_be_stable": true, "transition_levels": [{"charges": "+1/0", "above_valence_band_eV": null, "below_conduction_band_eV": null}]}, "ground_state": {"method": "r²SCAN", "program": "our DFT code", "energy_above_hull_meV_per_atom": 12, "magnetic_order": "none"}, "notes_on_the_results": {"notes": ["VASP then ran HSE06 on two of the defect's structures and on the perfect cell, with the atoms held. Those are the states that were stable in r²SCAN or might become so, and the hybrid hasn't tested any other charge. The valence-band top is the perfect cell's highest level, moved by r²SCAN's step from its k-point to the true top, and the gap of 5.2 eV is HSE06's by our DFT code.", "As the Fermi level rises through the gap, the defect's charge goes from +1 to 0. (+1/0) isn't settled: at a charge of 0, the study in r²SCAN, with self-interaction taken out, traps its electron, and the hybrid binds it less than that study does, and by under 0.6 eV if at all, on a structure from that study. It isn't known whether the defect can turn negative.", "Counting from the valence-band top, the study from r²SCAN's energies, in the same gap, has (+1/0) at 4.81 eV. That study's energy at a charge of 0 isn't plain r²SCAN's, whose self-interaction tends to spread a carrier. The trapped electron's energy is taken from its orbital, as calculated in the same structure without that carrier. Not all of that study's levels are settled.", "At a charge of +1, it has 6 O at 1.81 to 1.85 Å, where Ga had 6 O at 1.99 to 2.02 Å.", "With self-interaction taken out, the study in r²SCAN traps an electron 0.34 eV from the conduction-band bottom, at a charge of 0. Methods can differ by half an eV or more on such a carrier, even on one structure.", "At a charge of −1 the extra electrons spread widely from each of the search's usual starting structures that settled in PBEsol, whose conduction band lies too low. So four distorted starting structures were relaxed again at a k-point where that band lies 1.20 eV higher. The lowest structure that kept those electrons localised was relaxed in r²SCAN at the usual k-point, and kept them there too.", "These further numbers aren't settled. A state at a charge of 0 isn't counted, since a carrier is bound less than in r²SCAN with its self-interaction taken out. If it is counted, then by HSE06's own states, at +1 and 0, (+1/0) lies 0.46 eV inside the conduction band.", "No starting structure put a second electron into the first one's distortion, so a state with two may lie lower than any here, which would deepen its level or add one.", "HSE06 often makes so wide a gap too narrow, by a few tenths of an eV or, in the widest, by over 2 eV, so levels may lie further from one edge or both than is given, and one just inside the true gap may be missed."], "on_the_method": {"known_error": "Twenty donors' levels were 0.13 eV from measured ones on average, but the eight deeper than 0.1 eV were 0.3 off and the worst 1.2."}}, "run_times": {"this_property": ["Our DFT code, r²SCAN single point (11 atoms, 84 k-points): 10 s on 4 vCPUs (Intel Xeon).", "Our DFT code, HSE06 single point with band energies (11 atoms, 45 k-points, bands at 3 k-points): 18 s on 16 vCPUs (AMD EPYC).", "Our DFT code, r²SCAN single point with band energies (11 atoms, 180 k-points, bands at 4 k-points): 20 s on 4 vCPUs (Intel Xeon).", "Our DFT code, r²SCAN DFPT Γ-point phonons, permittivity and Born charges with their ground state (11 atoms, 84 k-points, further k-points of its own for the field's response): 32 s on 16 vCPUs (Intel Xeon).", "pydefect, finite-size charge corrections, 16 runs: 2 to 6 s each on 4 vCPUs, summing to 42 s.", "Its runs, timed or not, include those on the perfect crystal, and the semilocal search for the defect's structures."]}}